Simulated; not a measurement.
{"formula": "Li5Ti2V5O12", "space_group": "P1", "property": "relaxed structure and formation energy", "method": {"name": "r²SCAN+U (U = 1.4 eV on Ti and 1 eV on V)", "program": "dft", "known_error": "On oxides and halides with a U in our tests, it missed measured formation enthalpies by 0.03 eV per atom and volumes by 1% on average. Its competing phases and elements may have used any of our builds. Put on one zero, their energies agreed within 0.13 meV per atom in nine of ten, but about one magnetic run in fifty ended in another state."}, "notes": ["A learned potential took the relaxation's first steps, and DFT finished it. No distortion of lower symmetry was looked for, except any that an order of spins or orbitals brings, so the crystal may be unstable against one.", "The hull is built from a list of measured and predicted phases of these elements, in the same method. Most of those were relaxed by a learned potential and then loosely by DFT, which in a few left the potential's cell as it was.", "The energies of the metals with a U, and of O₂, F₂ and Cl₂, each have a shift that is fitted to measured formation enthalpies.", "A label such as Li1 counts that element's sites, in the structure's order.", "The formation energy is relative to bcc Li, Ti's fitted energy, V's fitted energy and O₂'s fitted energy.", "In our tests on oxides, the gap in r²SCAN with a U missed measured ones by 0.5 eV on average, and was about as often too wide as too narrow.", "r²SCAN+U can choose the wrong magnetic order, or give one to a crystal that really has none.", "With a U, an order of the d orbitals can distort a crystal far more than it really does."], "caution": "Some of these results are doubtful; see the notes after them.", "structure": {"cell": {"a": 5.07, "b": 5.115, "c": 9.84, "alpha": 84.71, "beta": 78.65, "gamma": 60.68}, "sites": [["Li", "1a", 0, 0, 0], ["Li", "1a", 0.0926, 0.3151, 0.7564], ["Li", "1a", 0.3273, 0.3178, 0.9998], ["Li", "1a", 0.4846, 0.0127, 0.5169], ["Li", "1a", 0.8251, 0.3403, 0.514], ["Ti", "1a", 0.4161, 0.6534, 0.7613], ["Ti", "1a", 0.9077, 0.6665, 0.256], ["V", "1a", 0.1515, 0.6692, 0.5149], ["V", "1a", 0.2388, 0.0038, 0.2623], ["V", "1a", 0.5791, 0.3244, 0.2553], ["V", "1a", 0.6715, 0.6537, 0.9995], ["V", "1a", 0.7544, 0.9934, 0.7539], ["O", "1a", 0.0535, 0.6641, 0.8748], ["O", "1a", 0.1399, 0.9761, 0.6384], ["O", "1a", 0.1808, 0.3548, 0.3823], ["O", "1a", 0.276, 0.6671, 0.1386], ["O", "1a", 0.3833, 0.9779, 0.8741], ["O", "1a", 0.4578, 0.3477, 0.6376], ["O", "1a", 0.5402, 0.6606, 0.3785], ["O", "1a", 0.6363, 0.9757, 0.1343], ["O", "1a", 0.6924, 0.3318, 0.8743], ["O", "1a", 0.7778, 0.6673, 0.6408], ["O", "1a", 0.8607, 0.9809, 0.3807], ["O", "1a", 0.9589, 0.3432, 0.1355]], "relaxed_in": "r²SCAN+U (U = 1.4 eV on Ti and 1 eV on V)", "before_relaxation": {"source": "a calculated one from the Materials Project", "space_group": "C2", "cell": {"a": 5.148, "b": 9.077, "c": 10.049, "beta": 101.03}, "sites": [["Li", "2a", 0, 0, 0], ["Li", "4c", 0.2441, 0.9955, 0.7554], ["Li", "4c", 0.2447, 0.1606, 0.2445], ["Ti", "2a", 0, 0.3324, 0], ["Ti", "2b", 0, 0.8314, 0.5], ["V", "2a", 0, 0.6602, 0], ["V", "2b", 0, 0.1634, 0.5], ["V", "2b", 0, 0.5027, 0.5], ["V", "4c", 0.2456, 0.8318, 0.2456], ["O", "4c", 0.1088, 0.4889, 0.8843], ["O", "4c", 0.1102, 0.6757, 0.3791], ["O", "4c", 0.113, 0.9892, 0.3777], ["O", "4c", 0.1271, 0.1733, 0.8848], ["O", "4c", 0.1347, 0.3329, 0.3816], ["O", "4c", 0.1385, 0.823, 0.8861]]}}, "values": {"formation_energy_eV_per_atom": -2.577, "energy_above_hull_meV_per_atom": 3, "band_gap_eV": 0.7, "gap_is_direct": false, "least_direct_gap_eV": 0.87, "density_g_per_cm3": 4.39, "volume_Å3_per_atom": 9.09, "magnetic_order": "ferrimagnetic", "kind_of_order_is_decided_in_this_method": true, "net_moment_μB_per_formula_unit": 2.0, "dimensions_of_bonding": 3, "is_polar": true, "nearest_neighbours_Å": {"Ti–O": 1.93, "Li–O": 1.99, "V–O": 2.02}, "neighbours": {"Li1, Li3, Li4 and Li5": "6 O at 1.99 to 2.27 Å [LiO₆ octahedron, uneven bonds, angles 82 to 97°]", "Li2": "6 O at 2.06 to 2.15 Å [LiO₆ octahedron, angles 84 to 95°]", "Ti1 and Ti2": "6 O at 1.93 to 2.05 Å [TiO₆ octahedron, angles 86 to 93°]", "V1, V2, V3 and V4": "6 O at 2.04 to 2.17 Å [VO₆ octahedron, angles 83 to 97°]", "V5": "6 O at 2.02 to 2.12 Å [VO₆ octahedron, angles 84 to 94°]", "O1, O2, O5, O9 and O10": "1 Ti at 1.93 to 2.05 Å, 3 Li at 1.99 to 2.23 Å and 2 V at 2.02 to 2.10 Å", "O3, O4, O7, O8, O11 and O12": "2 Li at 2.02 to 2.27 Å, 1 Ti at 1.99 to 2.04 Å and 3 V at 2.09 to 2.17 Å", "O6": "1 Ti at 1.97 Å, 3 Li (1 at 2.00, 1 at 2.06 and 1 at 2.11 Å) and 2 V at 2.11 and 2.12 Å"}, "shortest_distances_of_other_pairs_Å": {"Li–Li": 2.78, "V–V": 2.81, "Li–Ti": 2.87, "Li–V": 2.88, "Ti–V": 2.89}, "lowest_mixture_of_other_formulas": [{"formula": "Li4Ti2V3O9", "space_group": "P1", "share_of_atoms": 0.75, "formation_energy_eV_per_atom": -2.646, "structure_is_from": "our own calculations"}, {"formula": "Li2V5O7", "space_group": "P-1", "share_of_atoms": 0.194, "formation_energy_eV_per_atom": -2.353, "structure_is_from": "our own calculations"}, {"formula": "LiVO2", "space_group": "R-3m", "share_of_atoms": 0.056, "formation_energy_eV_per_atom": -2.481, "structure_is_from": "the Materials Project"}], "energy_above_that_mixture_meV_per_atom": 3}, "notes_on_the_results": {"notes": ["The crystal's relaxation began in space group C2 with 24 atoms in the primitive cell, and didn't keep that symmetry.", "Through their 6 O, Li1 and Li3 to Li5 each share edges with 4 Li, 2 Ti and 6 V, and corners with 1 Li (Li–O–Li 174 to 177°), 2 Ti and 3 V. Through its 6 O, Li2 shares edges with 4 Li, 3 Ti and 5 V, and corners with 4 Li (Li–O–Li 174 to 177°) and 2 V. Through its 6 O, Ti1 shares edges with 7 Li and 5 V, and corners with 4 Li and 2 V. Through its 6 O, Ti2 shares edges with 4 Li and 8 V, and corners with 4 Li and 2 V. Through their 6 O, V1 and V4 each share edges with 7 Li, 2 Ti and 3 V, and corners with 1 Li, 2 Ti and 3 V (V–O–V 174 to 175°). Through their 6 O, V2 and V3 each share edges with 4 Li, 3 Ti and 5 V, and corners with 4 Li and 2 V (V–O–V 174 to 175°). Through its 6 O, V5 shares edges with 7 Li, 3 Ti and 2 V, and corners with 4 Li and 2 V (V–O–V 174 to 175°).", "Another structure of this formula, one from the Materials Project in space group C2, lies 5 meV per atom above the crystal, which counts as a tie, and has nearly the same volume.", "Occupations of the d shells' natural orbitals, out of 1 for each spin, with U = 1.4 eV on Ti and 1 eV on V: Ti1, majority 0.29, 0.28, 0.22, 0.20, 0.18 and minority 0.29, 0.28, 0.19 × 2, 0.18; Ti2, majority 0.28, 0.27, 0.22, 0.21, 0.19 and minority 0.28, 0.27, 0.20 × 2, 0.19; V5, majority 0.97, 0.96, 0.46, 0.24, 0.20 and minority 0.20, 0.18, 0.09 × 2, 0.08; V2, majority 0.93, 0.92, 0.90, 0.18, 0.17 and minority 0.15 × 2, 0.08 × 2, 0.07. Other sites are left out.", "The electrons with a U may settle in several states, and this is the lowest that a search found in this cell. The orbitals with a U have less symmetry than the starting structure, and the atoms were free to follow.", "The band gap runs from the top of the valence bands at Γ in the minority spin to the bottom of the conduction bands at the zone-boundary point k = (0.5, 0.5, 0.5) in the other. The least direct gap within one spin lies at a point near k = (−0.42, 0.09, 0.17). Here k is in the reciprocal axes of the conventional cell."]}, "run_times": {"relaxation_and_ground_state": ["The learned potential PET-OMat, first guess at the structure, which DFT may not use (24 atoms): 8 s on 4 vCPUs (Intel Xeon).", "r²SCAN+U single point, 75 runs: from 18 s (24 atoms, 24 k-points, spin-polarised, light settings) to 12 min (48 atoms, 30 k-points, spin-polarised, light settings) on 4 vCPUs, summing to 2.1 h.", "r²SCAN+U single point, 16 runs (spin-polarised): from 13 s (24 atoms, 60 k-points, light settings) to 1.8 min (48 atoms, 96 k-points) on 16 vCPUs, summing to 11 min.", "r²SCAN+U single point (48 atoms, 36 k-points, spin-polarised, light settings): 5 s on one H100 GPU.", "r²SCAN+U search for the lowest filling of the orbitals, 3 runs (24 atoms, spin-polarised, light settings): from 69 s (18 k-points) to 9.4 min (12 k-points) on 4 vCPUs (Intel Xeon), summing to 16 min.", "r²SCAN+U relaxation, 3 runs (spin-polarised): from 7 s (24 atoms, 108 k-points, 7 steps) to 12 s (48 atoms, 48 k-points, 7 steps) on one H100 GPU, summing to 28 s.", "r²SCAN+U relaxation, 14 runs (spin-polarised): from 38 s (24 atoms, 108 k-points, 7 steps) to 4.2 min (48 atoms, 54 k-points, 9 steps) on 16 vCPUs, summing to 27 min.", "r²SCAN+U relaxation (24 atoms, 108 k-points, spin-polarised, 6 steps): 2.8 min on 4 vCPUs (Intel Xeon 6975P-C).", "r²SCAN+U single point (24 atoms, 60 k-points, spin-polarised, light settings): 5.2 min on 4 vCPUs (AMD EPYC).", "r²SCAN+U single point with band energies (24 atoms, 192 k-points, bands at 347 k-points, spin-polarised): 1.9 min on 16 vCPUs (AMD EPYC).", "r²SCAN+U single point with band energies (24 atoms, 192 k-points, bands at 83 k-points, spin-polarised): 3.3 min on 4 vCPUs (AMD EPYC).", "Together these used 21 vCPU-hours and 33 s of an H100."]}}